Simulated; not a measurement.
{"formula": "Ca2UN3", "space_group": "Immm", "property": "band gap", "method": {"name": "HSE06, without phonons or spin–orbit coupling", "program": "dft", "known_error": "We have no test on such magnets, and in our tests on four magnetic dioxides of actinides HSE06 missed the measured gap by 0.3 eV on average."}, "notes": ["Whether the gap is direct is judged in the zone of the magnetic cell, which is twice as large as the crystal's primitive cell and folds its bands.", "Spin–orbit coupling, which is left out, splits a partly filled f shell, and may change this gap markedly.", "The remaining notes are on the crystal's structure and ground state.", "A partly filled 5f shell has several states in r²SCAN, and a calculation can end in one that is up to 0.1 eV per atom above the lowest, with another gap and another ranking of the magnetic orders. In our tests against measurement, r²SCAN bound U₂N₃ too strongly, by 0.12 to 0.15 eV per atom, though it had UN's formation energy right.", "The ground state's moments on uranium are the spins alone, without the orbital moments that spin–orbit coupling brings. The real moments on uranium, and their order, may be quite different, or they may vanish.", "r²SCAN puts the filled 5f levels of uranium too high and the empty ones too low, so the real gap may be much wider than r²SCAN's.", "r²SCAN can choose the wrong magnetic order, or give one to a crystal that really has none."], "structure": {"cell": {"a": 3.511, "b": 4.832, "c": 10.488}, "sites": [["Ca", "4i", 0, 0, 0.3339], ["U", "2a", 0, 0, 0], ["N", "2d", 0.5, 0, 0.5], ["N", "4j", 0.5, 0, 0.1374]], "relaxed_in": "r²SCAN", "starting_structure": "a calculated one from the Open Quantum Materials Database"}, "values": {"band_gap_eV": 2.38, "gap_type": "indirect", "least_direct_gap_eV": 2.51, "band_gap_with_spin_orbit_eV": null}, "ground_state": {"method": "r²SCAN", "program": "dft", "energy_above_hull_meV_per_atom": 25, "band_gap_eV": 0.96, "band_gap_with_spin_orbit_eV": 0.84, "magnetic_order": "antiferromagnetic"}, "notes_on_the_results": {"notes": ["HSE06 with spin–orbit coupling isn't set up here for magnets. The change that the coupling makes in r²SCAN would leave a gap of 2.26 eV, but what it does to this partly filled shell there needn't hold in HSE06.", "The remaining notes are on the crystal's structure and ground state.", "The crystal lies 25 meV per atom above another structure of this formula, one built by analogy with a form of Nd₂UN₃, in space group Fddd."]}, "run_times": {"this_property": ["HSE06 single point with band energies, 2 runs (12 atoms, 36 k-points, bands at 6 k-points, spin-polarised): 75 s to 3.6 min each on 16 vCPUs.", "PBEsol+U single point, 2 runs (12 atoms, 18 k-points, spin-polarised): 6 to 7 s each on 4 vCPUs (AMD EPYC).", "PBEsol+U search for the lowest filling of the orbitals (12 atoms, 18 k-points, spin-polarised, light settings): 4 s on 4 vCPUs (AMD EPYC).", "Together these used 78 vCPU-minutes."]}}